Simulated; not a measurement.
{"material": "amorphous Hf₀.₈Sr₀.₂O₁.₁N₀.₄₇ on GaN", "family": "amorphous insulators on GaN and silicon carbide", "design": {"channel": "GaN", "host": "Hf", "guest": "Sr", "share": 0.2, "nitrogen": 0.3}, "what": "one cell of amorphous Hf₀.₈Sr₀.₂O₁.₁N₀.₄₇", "formula": "Hf32Sr8N18O45", "method": "Quenched from the melt with the learned potential PET-MAD, which also gave the vibrations, and relaxed with its cell in r²SCAN (our DFT code). The gap with vibrations is from one snapshot, so its difference from the gap at rest is noisy. A gap is at Γ. It passes over one filled level for every 20 anions, and up to as many empty ones that are spread over fewer than ten atoms. The optical permittivity is from r²SCAN in VASP.", "check_against_measurements": {"summary": "Barriers for holes were compared with 18 photoemission values from three groups, mostly of simple oxides on GaN. A change of insulator within one group's values was 0.63 eV off, against 1.03 eV for predicting no change, but among the metal oxides alone it was hardly better than predicting no change. Barriers for electrons failed the same check (1.6 eV off, no better than no change), and oxynitrides, the interface's own dipole and the other properties are unchecked.", "properties": {"barrier for holes": {"bar": "missed, with an error in a change of 0.63 eV, where 0.5 was allowed and predicting no change gives 1.03", "least_change_taken_as_resolved": "0.65 eV"}}, "failed": {"barrier for electrons": "an error in a change of 1.63 eV, against a bar of 0.50 and 1.60 for predicting no change"}}, "known_limit": "Against 12 measured cases on GaN and SiC, ten of this method's conduction edges were within about 0.8 eV, as often high as low. MgO's was about 3 eV too low, and that of an oxide of Al and Ti 1.5 eV too high. So a change in the barrier for electrons between insulators was no better than predicting none.", "caveats": ["By our own rule, a cell is partly crystallised if its cations' strongest Bragg peak is over half a perfect crystal's. Glassy ones have 0.15 to 0.4 of it, and some lie between.", "The hybrid's gaps of these glasses can miss those of real films by about 2 eV either way. Silica's is 9.9 eV against a measured 8.9 (Afanas'ev and Stesmans, 2000), and MgO's barriers on GaN are 2.3 eV for holes and 0.1 for electrons, against a measured 1.2 and 2.8 (Supardan and colleagues, 2019)."], "quench_ps": 13.8, "partly_crystallised": false, "density_g_cm3": 8.347, "optical_permittivity_zz": 4.55, "gap_ev": {"r2scan": 3.238, "hse06": 4.045, "dielectric_dependent_pbe0": 4.541, "dielectric_dependent_pbe0_with_vibrations": 4.0}, "cations": {"Hf": {"anions_around": 5.906, "median_bond_angstrom": 2.116}, "Sr": {"anions_around": 6.625, "median_bond_angstrom": 2.548}}, "largest_force_left_ev_angstrom": 0.05, "structure_from_learned_potential": {"lattice_angstrom": [[11.366, 0.0, 0.0], [0.0, 11.366, 0.0], [0.0, 0.0, 11.366]], "sites_fractional": [["O", 0.7192, 0.9417, 0.6987], ["O", 0.2379, 0.5197, 0.9336], ["Sr", 0.0057, 0.5758, 0.8647], ["O", 0.3763, 0.1145, 0.8262], ["Hf", 0.2627, 0.3918, 0.3496], ["Hf", 0.3347, 0.9094, 0.5071], ["N", 0.9664, 0.2587, 0.5165], ["Hf", 0.241, 0.5958, 0.5406], ["O", 0.1698, 0.2384, 0.981], ["N", 0.754, 0.5139, 0.4145], ["Hf", 0.4166, 0.999, 0.233], ["O", 0.5009, 0.8796, 0.5606], ["Hf", 0.5103, 0.2371, 0.8477], ["O", 0.6664, 0.063, 0.4814], ["N", 0.2345, 0.059, 0.1799], ["Hf", 0.7642, 0.4284, 0.7945], ["Hf", 0.8808, 0.9066, 0.7562], ["Hf", 0.5715, 0.4507, 0.4091], ["N", 0.3549, 0.6748, 0.1203], ["Hf", 0.2238, 0.0893, 0.7203], ["O", 0.4114, 0.3936, 0.7941], ["Sr", 0.0197, 0.919, 0.0112], ["Sr", 0.7339, 0.8475, 0.1174], ["Hf", 0.4868, 0.2861, 0.1469], ["O", 0.1196, 0.7417, 0.9314], ["O", 0.0513, 0.5444, 0.0986], ["O", 0.2451, 0.2718, 0.7082], ["O", 0.7985, 0.6535, 0.1975], ["N", 0.678, 0.7281, 0.5258], ["N", 0.6581, 0.3023, 0.4729], ["Sr", 0.7748, 0.4579, 0.1185], ["N", 0.0955, 0.7926, 0.1824], ["N", 0.4807, 0.1965, 0.6319], ["Hf", 0.7195, 0.6892, 0.3481], ["N", 0.852, 0.2944, 0.9105], ["O", 0.419, 0.3271, 0.4254], ["O", 0.6166, 0.2745, 0.0184], ["O", 0.3627, 0.7265, 0.4894], ["O", 0.2766, 0.6701, 0.7046], ["N", 0.1818, 0.9978, 0.8824], ["Hf", 0.219, 0.8175, 0.8015], ["Hf", 0.5245, 0.6972, 0.5946], ["Hf", 0.3881, 0.3461, 0.6183], ["Hf", 0.7164, 0.7007, 0.8345], ["N", 0.2563, 0.5677, 0.3474], ["O", 0.5672, 0.412, 0.2333], ["O", 0.0733, 0.3714, 0.8068], ["Hf", 0.8872, 0.1342, 0.231], ["O", 0.8376, 0.2956, 0.2708], ["Hf", 0.15, 0.2175, 0.1644], ["Hf", 0.0453, 0.3876, 0.6241], ["O", 0.0081, 0.0469, 0.3375], ["O", 0.2275, 0.4119, 0.5357], ["O", 0.6327, 0.1045, 0.8577], ["O", 0.3041, 0.9279, 0.6827], ["O", 0.7909, 0.5567, 0.9206], ["N", 0.6737, 0.5649, 0.7119], ["O", 0.1935, 0.0611, 0.5409], ["Hf", 0.8209, 0.3495, 0.4407], ["Hf", 0.1393, 0.9167, 0.2915], ["O", 0.7651, 0.0636, 0.1264], ["O", 0.3103, 0.8667, 0.3167], ["O", 0.5095, 0.8404, 0.2215], ["Hf", 0.8012, 0.5995, 0.5899], ["N", 0.9887, 0.1595, 0.0938], ["O", 0.6036, 0.7317, 0.9835], ["Sr", 0.0053, 0.6079, 0.2962], ["O", 0.46, 0.5145, 0.5597], ["Hf", 0.1768, 0.6579, 0.075], ["Sr", 0.5111, 0.9496, 0.7664], ["O", 0.8882, 0.0589, 0.878], ["Sr", 0.7384, 0.1626, 0.6612], ["O", 0.0466, 0.1376, 0.7173], ["O", 0.5531, 0.7461, 0.7589], ["O", 0.1128, 0.3155, 0.3046], ["O", 0.1374, 0.8381, 0.46], ["Hf", 0.302, 0.0767, 0.9869], ["O", 0.3898, 0.2663, 0.9863], ["N", 0.0641, 0.5846, 0.574], ["Hf", 0.7524, 0.156, 0.9724], ["N", 0.8647, 0.7277, 0.7038], ["Hf", 0.5282, 0.1672, 0.4609], ["O", 0.7393, 0.8669, 0.3357], ["O", 0.0614, 0.8544, 0.7187], ["O", 0.8295, 0.8287, 0.9153], ["O", 0.6377, 0.3205, 0.7641], ["O", 0.3658, 0.8026, 0.8968], ["Hf", 0.0203, 0.0875, 0.5239], ["Hf", 0.0063, 0.77, 0.5648], ["Hf", 0.3853, 0.6951, 0.2966], ["Hf", 0.0031, 0.2032, 0.8902], ["O", 0.5152, 0.1518, 0.2521], ["Hf", 0.4571, 0.8031, 0.047], ["O", 0.4025, 0.0441, 0.4142], ["O", 0.5439, 0.6264, 0.3435], ["N", 0.439, 0.987, 0.051], ["O", 0.3136, 0.3199, 0.1931], ["Sr", 0.4292, 0.5975, 0.8584], ["Hf", 0.7331, 0.9055, 0.5115], ["O", 0.8906, 0.7133, 0.4442], ["Hf", 0.2495, 0.3611, 0.8763], ["N", 0.8726, 0.4326, 0.6518], ["N", 0.9068, 0.9528, 0.5641]]}, "structure_after_r2scan": {"lattice_angstrom": [[11.766, 0.247, -0.141], [0.247, 11.144, 0.192], [-0.141, 0.192, 11.214]], "sites_fractional": [["O", 0.7128, 0.8834, 0.7364], ["O", 0.2456, 0.5177, 0.9461], ["Sr", 0.9935, 0.5876, 0.899], ["O", 0.3793, 0.102, 0.8199], ["Hf", 0.2668, 0.3979, 0.34], ["Hf", 0.3327, 0.8911, 0.5194], ["N", 0.9752, 0.2643, 0.4928], ["Hf", 0.2024, 0.6141, 0.5089], ["O", 0.1837, 0.2401, 0.9723], ["N", 0.7458, 0.5195, 0.3996], ["Hf", 0.4131, 0.9962, 0.2458], ["O", 0.4868, 0.853, 0.572], ["Hf", 0.5071, 0.2264, 0.8299], ["O", 0.6475, 0.0327, 0.5085], ["N", 0.248, 0.0619, 0.1839], ["Hf", 0.7674, 0.4328, 0.7839], ["Hf", 0.8776, 0.9092, 0.7731], ["Hf", 0.5762, 0.4367, 0.4036], ["N", 0.3658, 0.6697, 0.1217], ["Hf", 0.2233, 0.0924, 0.7166], ["O", 0.4101, 0.4006, 0.7876], ["Sr", 0.0301, 0.9259, 0.0151], ["Sr", 0.7385, 0.8702, 0.0947], ["Hf", 0.4877, 0.282, 0.1435], ["O", 0.1318, 0.7412, 0.9522], ["O", 0.0518, 0.5487, 0.1109], ["O", 0.2528, 0.2748, 0.6991], ["O", 0.7716, 0.6678, 0.1929], ["N", 0.6808, 0.7344, 0.5058], ["N", 0.67, 0.2804, 0.4553], ["Sr", 0.753, 0.4624, 0.1181], ["N", 0.0984, 0.7974, 0.1923], ["N", 0.4927, 0.2053, 0.6377], ["Hf", 0.6685, 0.7091, 0.3236], ["N", 0.8627, 0.3132, 0.9169], ["O", 0.4224, 0.3264, 0.4197], ["O", 0.6229, 0.282, 0.0322], ["O", 0.3562, 0.6981, 0.5047], ["O", 0.1822, 0.6939, 0.6799], ["N", 0.1872, 0.0019, 0.8837], ["Hf", 0.2115, 0.8202, 0.8143], ["Hf", 0.5399, 0.6717, 0.5901], ["Hf", 0.3914, 0.3566, 0.6098], ["Hf", 0.7119, 0.7078, 0.8156], ["N", 0.237, 0.5802, 0.3194], ["O", 0.5562, 0.4166, 0.2225], ["O", 0.077, 0.3866, 0.8043], ["Hf", 0.9059, 0.1468, 0.22], ["O", 0.848, 0.3082, 0.2578], ["Hf", 0.1653, 0.2235, 0.1594], ["Hf", 0.0323, 0.3864, 0.6156], ["O", 0.0055, 0.0383, 0.3408], ["O", 0.2426, 0.4349, 0.5237], ["O", 0.6289, 0.0933, 0.8644], ["O", 0.3012, 0.9209, 0.6909], ["O", 0.7788, 0.5598, 0.9144], ["N", 0.6898, 0.5765, 0.6885], ["O", 0.1853, 0.048, 0.54], ["Hf", 0.8215, 0.3511, 0.4328], ["Hf", 0.1403, 0.9137, 0.3049], ["O", 0.7894, 0.0837, 0.1112], ["O", 0.3124, 0.8629, 0.3264], ["O", 0.5167, 0.8193, 0.2383], ["Hf", 0.8179, 0.605, 0.5658], ["N", 0.0127, 0.1641, 0.0892], ["O", 0.6066, 0.7574, 0.9734], ["Sr", 0.968, 0.6376, 0.2914], ["O", 0.4978, 0.49, 0.5631], ["Hf", 0.1839, 0.6478, 0.1026], ["Sr", 0.5083, 0.9268, 0.7702], ["O", 0.887, 0.0759, 0.8663], ["Sr", 0.7364, 0.1545, 0.6539], ["O", 0.055, 0.162, 0.7114], ["O", 0.5344, 0.7074, 0.7619], ["O", 0.1336, 0.3064, 0.3082], ["O", 0.1403, 0.8078, 0.462], ["Hf", 0.309, 0.0778, 0.9841], ["O", 0.4003, 0.257, 0.9779], ["N", 0.0318, 0.5666, 0.5418], ["Hf", 0.7487, 0.1806, 0.9574], ["N", 0.8821, 0.7153, 0.71], ["Hf", 0.5281, 0.1544, 0.4643], ["O", 0.7365, 0.8796, 0.317], ["O", 0.0497, 0.8767, 0.7427], ["O", 0.8616, 0.8209, 0.9323], ["O", 0.6557, 0.3097, 0.7922], ["O", 0.3658, 0.7936, 0.8992], ["Hf", 0.0167, 0.0925, 0.5299], ["Hf", 0.0145, 0.7621, 0.6037], ["Hf", 0.3789, 0.6915, 0.2991], ["Hf", 0.0054, 0.2156, 0.8923], ["O", 0.5102, 0.1457, 0.2613], ["Hf", 0.4616, 0.804, 0.0496], ["O", 0.402, 0.036, 0.4305], ["O", 0.525, 0.615, 0.3627], ["N", 0.4424, 0.9843, 0.0642], ["O", 0.3187, 0.3313, 0.1821], ["Sr", 0.4408, 0.5791, 0.9041], ["Hf", 0.7616, 0.8934, 0.4908], ["O", 0.8979, 0.7565, 0.4645], ["Hf", 0.2485, 0.368, 0.8659], ["N", 0.8634, 0.4166, 0.6339], ["N", 0.8898, 0.9846, 0.5872]]}, "run_times": ["r²SCAN and HSE06 on the channel's crystal in our DFT code (4 atoms): 11 s on 16 vCPUs (Intel Xeon).", "melt, quench and vibrations of the glass with PET-MAD, 6 runs (103 atoms): 1,780 to 2,377 s each on 4 vCPUs (AMD EPYC).", "r²SCAN relaxation of the glass in our DFT code, 6 runs (103 atoms): 278 to 974 s each on 16 vCPUs (AMD EPYC, Intel Xeon).", "levels of the glass in our DFT code, once with HSE06 and twice with dielectric-dependent PBE0, 6 runs (103 atoms): 514 to 1,529 s each on 16 vCPUs (AMD EPYC, Intel Xeon).", "melt and quench of the insulator on the channel with PET-MAD, 10 runs (284 atoms): 1,105 to 1,804 s each on 16 vCPUs (AMD EPYC, Intel Xeon).", "r²SCAN relaxation of the stack in our DFT code, 10 runs (374 atoms): 519 to 930 s each on 16 vCPUs (AMD EPYC, Intel Xeon)."]}